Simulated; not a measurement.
{"formula": "Rb4SiO4", "space_group": "P-1", "property": "spin–orbit splittings at the band edges", "method": {"name": "r²SCAN with spin–orbit coupling", "program": "dft", "known_error": "In our tests on 11 semiconductors with no atom heavier than tellurium, r²SCAN's split-off energies were typically 5% under the measured ones (in Carrier and Wei, arXiv:cond-mat/0403409), while its gaps are usually too narrow, and its spin splittings have had only one test against measurement (Sakano et al., arXiv:1205.3005)."}, "notes": ["The bands, and so the gap, were made self-consistent with spin–orbit coupling, with no atom moved.", "The crystal has an inversion, which with time reversal keeps every level twofold, so no band's spins are split.", "Coordinates of k are in the reciprocal axes of the conventional cell.", "The remaining notes are on the crystal's structure and ground state.", "The gap in r²SCAN is typically 20 to 30% too narrow, by our tests."], "values": {"r²SCAN_gap_without_the_coupling_eV": 3.26, "r²SCAN_gap_with_the_coupling_eV": 3.26, "valence_top_at": "zone-boundary point k = (0.5, 0, 0)", "conduction_bottom_at": "Γ", "valence_spin_splitting_meV": 0, "valence_spin_splitting_coefficient_α_eV_Å": 0, "conduction_spin_splitting_meV": 0, "conduction_spin_splitting_coefficient_α_eV_Å": 0}, "structure": {"cell": {"a": 6.716, "b": 6.815, "c": 9.287, "alpha": 82.98, "beta": 73.89, "gamma": 61.92}, "sites": [["Rb", "2i", -0.0026, 0.2333, 0.0562], ["Rb", "2i", 0.1451, 0.299, 0.6352], ["Rb", "2i", 0.2471, 0.7867, 0.5433], ["Rb", "2i", 0.4281, 0.7447, 0.1363], ["Si", "2i", 0.3654, 0.2694, 0.2475], ["O", "2i", 0.2145, 0.1362, 0.3355], ["O", "2i", 0.2357, 0.4322, 0.1194], ["O", "2i", 0.3548, 0.4375, 0.3674], ["O", "2i", 0.3613, 0.9092, 0.8295]], "relaxed_in": "r²SCAN", "starting_structure": "a calculated one from the Materials Project"}, "ground_state": {"method": "r²SCAN", "program": "dft", "energy_above_hull_meV_per_atom": 0, "magnetic_order": "none"}, "notes_on_the_results": {"notes": ["Without the coupling, neither edge is a threefold level that lies clear of the other bands, so no split-off energy is given."]}, "run_times": {"this_property": ["r²SCAN+SOC single point with band energies (18 atoms, 32 k-points, with a search for the band edges over many further k-points): 26 s on 16 vCPUs (Intel Xeon)."]}}